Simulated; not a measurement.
{"material": "amorphous Ta₅₆Pb₄₄ oxide", "family": "optical oxide films and glasses", "design": {"base": "Ta", "second": "Pb", "second_percent": 44, "third": null, "third_percent": 0, "fourth": null, "fourth_percent": 0}, "nominal_atomic_percent": {"O": 64.79, "Pb": 15.49, "Ta": 19.72}, "method": "One cell of this glass, which learned potentials quenched from the melt and DFT then relaxed. One cell's values scatter about the glass's. Springs kept the hot anions from pairing. So fast a quench leaves more disorder than a real glass has, and the composition may really crystallise or unmix. VASP then calculated the cells in r²SCAN+rVV10 at one k-point, without spin. A cell counts as relaxed if no force is over 0.15 eV/Å. A learned potential proposes how the ions follow a strain or a field, and directions in which it slides are pinned. That can leave one cell's modulus a fifth too high. The moduli are Voigt's averages, an upper bound. Neighbours are counted within 1.32 times the cation's usual distance to its three nearest anions, and their means are over the cations. The mean bond length averages each kind of bond's median. The formation energy is from the elements' crystals and molecules, whose runs had their own cutoff and k-meshes, with no correction. The electrons' responses are plain r²SCAN's. The spectrum is of independent electrons on a finer mesh, with the empty bands raised by HSE06's shift. Tauc's line is fitted where α is 30,000 to 200,000 per cm, and no gap is given where it ends well below the cells' lowest transitions. The index is at 633 nm, from ε∞ in a finite field, with that spectrum's dispersion.", "check_against_measurements": {"summary": "Against measurements on dense films and bulk glasses of oxides and oxynitrides, this method's mean error, and its root-mean-square error in a change, were: density 1% low and 5% (45 cases); Young's modulus 18% low and 21% (29 cases); index 1% high and 3% (34 cases); dielectric constant κ 3% low and 37% (76 cases); Tauc gap 13% low and 23% (31 cases, and 1 with no value). Over amorphous materials of all sorts, they were 1% high and 2% for 50 bond lengths, and 1% high and 13% for 53 coordination numbers. No formation energy or thermal conductivity was compared.", "properties": {"density": {"bar": "met", "least_change_taken_as_resolved": "12%"}, "Young's modulus": {"bar": "missed, with an error in a change of 21% (23% among films), against a bar of 11% and 64% for predicting no change", "least_change_taken_as_resolved": "26%"}, "refractive index": {"bar": "missed, with an error in a change of 4.1% among films, against a bar of 3.5% and 19% for predicting no change", "least_change_taken_as_resolved": "7%"}, "dielectric constant κ": {"bar": "missed, with an error in a change of 37% (45% among films), against a bar of 15% and 90% for predicting no change", "least_change_taken_as_resolved": "57%"}, "Tauc gap": {"bar": "missed, with an error in a change of 23%, against a bar of 9% and 39% for predicting no change", "least_change_taken_as_resolved": "26%"}, "mean bond length": {"bar": "missed, with an error in a change of 2.7% among films, against a bar of 2% and 22% for predicting no change", "least_change_taken_as_resolved": "4%"}, "mean coordination number": {"bar": "missed, with an error in a change of 13% (15% among films), against a bar of 10% and 69% for predicting no change", "least_change_taken_as_resolved": "17%"}}}, "atoms_in_the_cell": {"O": 66, "Pb": 16, "Ta": 20}, "density_g_per_cm3": 7.955, "youngs_modulus_gpa": 44.461, "mean_coordination": 5.667, "mean_bond_length_angstrom": 2.236, "formation_energy_ev_per_atom": -2.497, "bulk_modulus_gpa": 45.974, "shear_modulus_gpa": 16.605, "hse06_gap_between_levels_at_gamma_ev": 4.211, "failures": ["It gave no response to a field. Its Born charges missed their sum rule by over 0.1 e an atom, as a stalled run's can, and it is left out."], "structure_from_the_learned_potential": {"cubic_cell_side_angstrom": 12.049, "positions_angstrom": {"O": [[9.877, 0.276, 6.665], [8.974, 4.727, 8.954], [5.994, 7.249, 11.777], [11.947, 4.99, 9.339], [9.211, 10.638, 4.579], [7.734, 10.879, 2.179], [8.557, 2.857, 6.085], [10.19, 3.151, 3.007], [11.657, 10.002, 10.046], [1.743, 2.807, 10.277], [2.138, 5.307, 11.393], [2.187, 0.012, 10.063], [1.123, 8.323, 11.209], [4.104, 2.275, 8.936], [4.825, 6.52, 4.584], [8.53, 6.392, 0.303], [5.774, 4.389, 10.754], [10.654, 11.328, 2.093], [10.883, 8.551, 0.593], [5.417, 9.656, 10.488], [5.794, 1.54, 7.152], [7.168, 11.442, 8.978], [0.563, 11.297, 0.123], [8.243, 8.975, 11.581], [1.751, 8.435, 4.123], [6.17, 4.603, 5.425], [6.888, 2.094, 9.722], [0.403, 11.711, 7.732], [10.004, 7.862, 9.807], [6.066, 10.622, 4.401], [10.583, 6.308, 7.264], [3.04, 9.963, 11.895], [7.957, 1.333, 3.526], [3.836, 10.275, 2.899], [10.574, 2.514, 8.194], [10.953, 8.819, 3.442], [7.576, 4.154, 3.018], [1.203, 3.548, 3.324], [11.095, 3.949, 6.225], [2.478, 10.492, 6.223], [9.361, 1.478, 0.962], [11.344, 1.601, 4.887], [6.56, 6.615, 2.481], [9.765, 11.15, 11.457], [3.652, 7.507, 10.499], [3.321, 7.014, 6.856], [5.815, 6.181, 7.766], [5.109, 0.677, 10.727], [3.458, 7.522, 1.113], [0.851, 6.475, 1.555], [11.988, 1.785, 1.336], [11.751, 8.79, 6.353], [2.554, 1.198, 7.059], [11.951, 6.21, 4.43], [8.649, 8.399, 2.288], [4.293, 11.511, 8.261], [3.791, 4.104, 6.766], [2.203, 9.79, 8.986], [4.205, 1.932, 4.865], [11.253, 1.406, 10.855], [7.041, 2.657, 0.762], [5.873, 9.301, 1.224], [5.367, 0.456, 2.082], [4.596, 4.227, 2.858], [4.019, 2.558, 11.87], [1.338, 0.669, 3.332]], "Pb": [[3.715, 2.009, 2.629], [0.102, 3.765, 11.3], [3.797, 5.192, 9.786], [3.876, 9.072, 4.933], [1.572, 10.601, 2.351], [11.974, 7.74, 8.481], [7.12, 3.763, 7.807], [7.985, 6.65, 9.989], [2.099, 5.665, 3.397], [7.547, 0.032, 5.422], [9.905, 4.986, 4.664], [10.469, 6.786, 1.816], [10.511, 0.121, 9.064], [7.243, 11.055, 11.493], [11.609, 11.244, 5.587], [4.292, 8.765, 8.546]], "Ta": [[4.648, 5.814, 6.394], [10.875, 0.487, 0.377], [10.155, 9.222, 11.133], [10.653, 4.661, 8.092], [4.609, 8.648, 11.803], [9.354, 10.18, 2.821], [0.124, 2.092, 3.196], [8.439, 2.544, 2.315], [10.209, 2.127, 6.383], [4.05, 2.215, 6.632], [1.978, 6.97, 0.143], [5.984, 5.119, 3.609], [2.276, 11.404, 7.767], [5.671, 10.794, 2.608], [7.326, 7.59, 1.073], [1.472, 10.278, 10.827], [5.944, 2.655, 11.318], [3.135, 1.657, 10.394], [0.04, 8.056, 4.692], [5.774, 0.527, 8.892]]}}, "structure_relaxed_by_dft": {"cubic_cell_side_angstrom": 11.859, "positions_angstrom": {"O": [[10.285, 0.828, 6.54], [8.925, 4.859, 8.958], [6.24, 6.575, 0.227], [0.317, 5.711, 8.533], [9.512, 10.571, 4.372], [7.614, 10.687, 2.064], [8.406, 2.735, 6.165], [9.998, 3.197, 2.228], [11.34, 9.607, 9.759], [1.545, 2.774, 9.927], [1.423, 5.584, 11.438], [2.063, 11.755, 9.888], [0.403, 8.227, 11.393], [3.98, 2.088, 8.716], [4.554, 6.194, 4.725], [8.718, 5.96, 1.242], [5.903, 4.198, 10.329], [10.409, 11.584, 1.977], [10.506, 8.907, 1.428], [5.488, 8.986, 10.672], [5.641, 1.264, 6.966], [6.943, 10.914, 8.814], [0.375, 11.067, 0.006], [8.23, 8.544, 0.123], [1.978, 7.525, 4.505], [5.931, 4.237, 5.585], [6.803, 1.769, 9.554], [0.333, 11.036, 7.644], [9.876, 7.215, 10.515], [6.162, 10.637, 4.495], [9.962, 7.126, 7.511], [2.583, 9.271, 11.791], [8.097, 1.2, 3.322], [3.866, 9.824, 3.136], [10.89, 3.238, 7.948], [0.596, 9.775, 3.182], [7.456, 3.883, 3.09], [1.025, 3.783, 2.539], [10.273, 4.83, 6.068], [2.314, 10.043, 6.079], [8.978, 1.432, 0.475], [11.135, 2.444, 4.539], [6.607, 6.513, 3.082], [9.537, 10.652, 11.257], [3.521, 7.135, 10.691], [3.174, 6.69, 7.248], [5.867, 6.082, 7.652], [4.845, 0.522, 10.522], [3.532, 7.074, 1.416], [1.024, 7.142, 1.924], [11.738, 1.813, 0.77], [11.23, 8.41, 5.276], [2.451, 0.957, 6.86], [10.942, 6.497, 3.488], [8.549, 8.313, 2.984], [4.173, 11.026, 8.138], [3.554, 3.894, 6.814], [2.174, 9.399, 8.908], [4.016, 1.92, 4.683], [10.778, 0.983, 10.127], [6.675, 2.582, 0.793], [5.812, 8.861, 1.543], [5.086, 0.252, 2.04], [4.652, 4.152, 2.759], [3.839, 2.565, 11.569], [1.107, 0.933, 3.178]], "Pb": [[3.636, 2.06, 2.429], [11.2, 3.175, 10.31], [2.396, 5.088, 9.386], [3.934, 8.742, 5.093], [2.042, 10.932, 1.967], [0.255, 8.13, 7.514], [7.048, 3.691, 7.886], [7.761, 6.629, 9.918], [2.693, 5.598, 3.162], [7.791, 0.238, 5.387], [9.335, 6.947, 5.029], [10.938, 5.442, 1.481], [10.068, 11.375, 8.539], [7.1, 10.614, 11.414], [11.718, 11.377, 5.031], [4.397, 8.438, 8.693]], "Ta": [[4.491, 5.582, 6.54], [10.548, 0.413, 0.132], [10.27, 8.799, 11.391], [10.439, 5.352, 7.89], [4.877, 7.807, 0.162], [9.319, 10.122, 2.59], [11.814, 2.342, 2.696], [8.243, 2.447, 2.04], [10.233, 2.688, 6.217], [3.944, 2.053, 6.479], [1.924, 7.228, 0.224], [6.007, 4.85, 3.788], [2.207, 11.015, 7.616], [5.628, 10.518, 2.749], [7.615, 7.331, 1.623], [1.249, 9.976, 10.582], [5.77, 2.554, 11.021], [2.952, 1.587, 10.162], [0.38, 7.983, 3.697], [5.641, 0.298, 8.734]]}}, "run_times": ["melt and quench on the learned potential PET-MAD-S 1.6 (with VASP's single points, to correct its pressure), 6 runs (100 to 102 atoms): 4,401 to 9,115 s each on 4 vCPUs (AMD EPYC, Intel Xeon).", "r²SCAN+rVV10 relaxation in VASP, 6 runs (100 to 102 atoms): 785 to 8,013 s each on 16 vCPUs (AMD EPYC, Intel Xeon).", "r²SCAN response to a field in VASP, 4 runs (100 to 102 atoms): 1,453 to 5,117 s each on 16 vCPUs (AMD EPYC, Intel Xeon).", "r²SCAN response to a field in VASP (again, by damped steps, as the Born charges had missed their sum rule), with no result, 2 runs: 3,576 to 7,231 s each on 16 vCPUs (AMD EPYC, Intel Xeon).", "r²SCAN+rVV10 force constants in VASP, 3 runs (100 to 102 atoms): 855 to 1,434 s each on 16 vCPUs (AMD EPYC).", "r²SCAN+rVV10 elastic constants in VASP, 6 runs (100 to 102 atoms): 1,108 to 1,982 s each on 16 vCPUs (AMD EPYC, Intel Xeon).", "HSE06 levels in VASP, 4 runs (100 to 102 atoms): 274 to 521 s each on 16 vCPUs (AMD EPYC, Intel Xeon).", "r²SCAN optical spectrum in VASP, 4 runs (100 to 102 atoms): 685 to 1,986 s each on 16 vCPUs (AMD EPYC, Intel Xeon).", "r²SCAN response to a field in VASP (again, by damped steps, as the Born charges had missed their sum rule), 2 runs (100 to 102 atoms): 3,986 to 4,474 s each on 16 vCPUs (AMD EPYC)."]}